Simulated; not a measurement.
{"formula": "CuBeGaSe3", "space_group": "Cm", "property": "Seebeck coefficient against doping and temperature", "of": {"carriers": "electrons"}, "method": {"name": "Boltzmann equation at a constant relaxation time, on r²SCAN's bands with spin–orbit coupling", "program": "The DFT code and BoltzTraP2 26.3.1"}, "notes": ["BoltzTraP2 interpolated the bands from 414 k-points that symmetry leaves distinct, and misses further points near the edges by about 1 meV.", "Each mass is that of one parabolic band with as many electrons and the same conductivity or Seebeck coefficient. Those are of the electrons alone, and count the undoped crystal's own among them.", "The values without an axis are for grains of all orientations side by side. In so low a symmetry the axes are the conductivity's principal ones, which are found anew at each doping and temperature.", "While one sign of carrier conducts, the coefficient depends on how the relaxation time changes with energy, and not on its length. The second set of values has scattering in proportion to the density of states, which in doped crystals missed measurements by more, nearly always falling short, and sometimes had the wrong sign.", "Doping only moves the Fermi level in the static crystal's bands, which is crude at 10²¹ per cm³. Phonon drag and polarons are left out, and whether the crystal can be so doped or so heated isn't calculated.", "The remaining notes are on the crystal's structure and ground state.", "r²SCAN puts Cu's and Ag's filled d levels too high, so such a compound's gap is typically 0.6 to 1.1 eV too narrow, and can close."], "caution": "Some of these results are doubtful; see the notes after them.", "structure": {"cell": {"a": 12.736, "b": 3.841, "c": 5.482, "beta": 115.42}, "sites": [["Cu", "2a", 0, 0, 0], ["Be", "2a", 0.3395, 0, 0.3417], ["Ga", "2a", 0.6694, 0, 0.6829], ["Se", "2a", 0.1771, 0, 0.4139], ["Se", "2a", 0.4933, 0, 0.7338], ["Se", "2a", 0.8373, 0, 0.1153]], "relaxed_in": "r²SCAN", "starting_structure": "a calculated one, made by putting other elements into a structure from the Materials Project or the Crystallography Open Database and relaxing it with the learned potential PET-OMat"}, "values": {"net_doping_per_cm3": [1e+18, 1e+19, 1e+20, 1e+21], "seebeck_coefficient_microvolt_per_K": {"300 K": [-280, -135, -75, null], "600 K": [-439, -262, -138, null], "900 K": [-532, -350, -190, -78]}, "seebeck_coefficient_with_scattering_by_density_of_states_microvolt_per_K": {"300 K": [-208, -43, -18, null], "600 K": [-310, -127, -31, null], "900 K": [-390, -202, -62, -4]}, "seebeck_coefficient_by_axis_microvolt_per_K": {"best conducting": {"300 K": [-285, -144, -83, null], "600 K": [-456, -279, -150, null], "900 K": [-547, -369, -205, -85]}, "second": {"300 K": [-278, -132, -73, null], "600 K": [-434, -256, -132, null], "900 K": [-527, -340, -179, -59]}, "third": {"300 K": [-273, -123, -62, null], "600 K": [-414, -236, -112, null], "900 K": [-504, -316, -160, -84]}}, "conductivity_over_relaxation_time_1e18_per_ohm_m_s": {"300 K": [0.16, 1.4, 9.8, null], "600 K": [0.12, 1.1, 9.1, null], "900 K": [0.1, 0.95, 8.2, 54]}, "conductivity_over_relaxation_time_by_axis_1e18_per_ohm_m_s": {"best conducting": {"300 K": [0.19, 1.8, 14, null], "600 K": [0.16, 1.6, 14, null], "900 K": [0.15, 1.4, 13, 99]}, "second": {"300 K": [0.16, 1.4, 9.3, null], "600 K": [0.12, 1.1, 8.6, null], "900 K": [0.095, 0.91, 7.6, 42]}, "third": {"300 K": [0.12, 1.0, 5.6, null], "600 K": [0.083, 0.75, 5.0, null], "900 K": [0.059, 0.55, 4.2, 20]}}, "undoped_seebeck_coefficient_microvolt_per_K": {"600 K": -495, "900 K": -341}, "undoped_seebeck_coefficient_with_scattering_by_density_of_states_microvolt_per_K": {"600 K": -819, "900 K": -540}, "undoped_seebeck_coefficient_by_axis_microvolt_per_K": {"best conducting": {"600 K": -234, "900 K": -175}, "second": {"600 K": -732, "900 K": -524}, "third": {"600 K": -868, "900 K": -616}}, "undoped_conductivity_over_relaxation_time_1e18_per_ohm_m_s": {"600 K": 0.00031, "900 K": 0.016}, "undoped_conductivity_over_relaxation_time_by_axis_1e18_per_ohm_m_s": {"best conducting": {"600 K": 0.00049, "900 K": 0.027}, "second": {"600 K": 0.00027, "900 K": 0.013}, "third": {"600 K": 0.00017, "900 K": 0.0075}}, "undoped_carriers_of_each_sign_per_cm3": {"600 K": 2000000000000000.0, "900 K": 1.2e+17}, "fermi_level_above_the_conduction_band_bottom_eV": {"300 K": [-0.01, 0.08, 0.22, null], "600 K": [-0.11, 0.03, 0.2, null], "900 K": [-0.24, -0.06, 0.15, 0.49]}, "conductivity_mass_in_electron_masses": {"300 K": [0.18, 0.2, 0.29, null], "600 K": [0.23, 0.25, 0.31, null], "900 K": [0.29, 0.3, 0.34, 0.53]}, "seebeck_mass_in_electron_masses": {"300 K": [0.19, 0.24, 0.56, null], "600 K": [0.33, 0.38, 0.58, null], "900 K": [0.48, 0.5, 0.63, 0.9]}, "highest_power_factor_over_relaxation_time_1e10_W_per_m_K2_s": {"300 K": 5.6, "600 K": 19, "900 K": 35}, "doping_at_that_power_factor_per_cm3": {"300 K": 1e+20, "600 K": 2e+20, "900 K": 4e+20}, "seebeck_coefficient_at_that_power_factor_microvolt_per_K": {"300 K": -72, "600 K": -102, "900 K": -118}, "with_a_coefficient_of_at_least_100_microvolt_per_K": {"highest_power_factor_over_relaxation_time_1e10_W_per_m_K2_s": {"300 K": 4.7}, "doping_at_that_power_factor_per_cm3": {"300 K": 4e+19}, "seebeck_coefficient_at_that_power_factor_microvolt_per_K": {"300 K": -101}}, "gap_of_these_bands_eV": 1.03}, "ground_state": {"method": "r²SCAN", "program": "dft", "energy_above_hull_meV_per_atom": 27, "magnetic_order": "none"}, "notes_on_the_results": {"notes": ["The bands have a gap of 1.03 eV, against a gap of 1.03 eV without spin–orbit coupling.", "Within 0.3 eV of their bottom, the conduction bands have minima at Γ (one valley), at a point near k = (1.29, 0, −0.33) (2 valleys, with one spin, 0.12 eV higher) and at a point near k = (1.31, 0, −0.33) (2 valleys, with one spin, 0.15 eV higher). Here k is in the reciprocal axes of the conventional cell. Valleys with a barrier of under 15 meV between them count as one. Where the coupling parts the spins, a valley that is named for a point may lie beside it.", "The undoped values hang on the gap, and the coefficient above all on the assumption that electrons and holes have the same relaxation time. At 600 K they hold only for a perfect crystal, since a real one's defects can outnumber so few carriers. At 600 K the coefficient can be tens of μV/K off, since the sums count no state over 18 kT from the Fermi level. At 300 K the gap is too wide for the sums to give them.", "A null Seebeck coefficient at one doping is where the Fermi level would lie over 0.5 eV beyond the gap, which wasn't calculated.", "The highest power factor is sought among the dopings of 10¹⁷ to 10²¹ per cm³ that give the coefficient the carriers' own sign, and leave the Fermi level within 0.5 eV of the gap. At 300 K its coefficient is under 100 μV/K in size, so the carriers' own conduction of heat would leave a poor thermoelectric."], "on_the_method": {"known_error": "In our only tests with gaps over 1 eV in r²SCAN, on three oxides and TiCoSb, whose gaps reach 2.2 eV, it fell short of all 14 measured coefficients, typically by a third."}}, "run_times": {"this_property": ["r²SCAN+SOC single point with band energies, 3 runs (6 atoms, 72 k-points): from 21 s (bands at 94 k-points) to 37 s (bands at 209 k-points) on 16 vCPUs (AMD EPYC), summing to 83 s.", "r²SCAN+SOC single point with band energies (6 atoms, 72 k-points, bands at 14 k-points): 33 s on 4 vCPUs (AMD EPYC).", "BoltzTraP2, band interpolation and Boltzmann transport (6 atoms, 10 bands, 414 irreducible k-points): 33 s on 4 vCPUs (Intel Xeon).", "BoltzTraP2, band interpolation and search for valleys (6 atoms, 10 bands, 414 irreducible k-points): 24 s on 4 vCPUs (Intel Xeon).", "Together these used 28 vCPU-minutes."]}}